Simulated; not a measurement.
{"formula": "VSiO3", "space_group": "C2/c", "property": "orbital make-up of the electronic states", "method": {"name": "r²SCAN+U (U = 1 eV on V), with Löwdin's projections of the states", "program": "our DFT code", "known_error": "In our tests on eleven compounds of Cr to Ni, VASP's U, which acts on other orbitals than our DFT code's, gave the d states 1 to 9 points more of the valence edge, in one made the lowest empty state another band's, and moved the d states' centre up by up to 0.4 eV and the anion's p down by up to 0.6 in the five where those were compared, while another choice of orbitals often changes a share by 10 to 60% of itself."}, "notes": ["Our DFT code projects the states on free atoms' orbitals, made orthogonal by Löwdin's method, and our own script averages over energy, so counts and shares are approximate.", "A shell's centre is the mean energy of the middle 80% of its filled states, over all its element's atoms, and its marks are the means around their 10% and 90% points. Its count includes its share of the bonds, so a formally empty shell has one too.", "Energies are from the valence-band top, and states are counted down to −12 eV. A shell may have gaps between its marks, so its centre is a mean and needn't be a level. Weight in a distant band can pull a mark far out, and the centre too.", "The U lowers the filled states of the shell that it acts on and raises the empty ones, so these figures depend on its size.", "The shares of the highest filled and the lowest empty state are means over any states that are degenerate with them. Those within 0.3 eV can differ, since a flatter band nearby can outweigh that state.", "The remaining notes are on the crystal's structure and ground state.", "In our tests on oxides, the gap in r²SCAN with a U missed measured ones by 0.5 eV on average, and was about as often too wide as too narrow.", "r²SCAN+U can choose the wrong magnetic order, or give one to a crystal that really has none."], "caution": "Some of these results are doubtful; see the notes after them.", "structure": {"cell": {"a": 9.578, "b": 8.985, "c": 4.973, "beta": 100.28}, "sites": [["V", "4e", 0, 0.0936, 0.25], ["V", "4e", 0, 0.7263, 0.25], ["Si", "8f", 0.2007, 0.4103, 0.2916], ["O", "8f", 0.1248, 0.2679, 0.1453], ["O", "8f", 0.1272, 0.0928, 0.6483], ["O", "8f", 0.1475, 0.4434, 0.5891]], "relaxed_in": "r²SCAN+U (U = 1 eV on V)", "starting_structure": "a calculated one from the Materials Project"}, "values": {"filled_shells": {"V 3d": {"electrons_per_atom": 3.5, "centre_eV": -1.03, "lower_mark_eV": -6.0, "upper_mark_eV": -0.1}, "Si 3p": {"electrons_per_atom": 0.9, "centre_eV": -7.79, "lower_mark_eV": -10.0, "upper_mark_eV": -5.1}, "O 2p": {"electrons_per_atom": 5.1, "centre_eV": -6.06, "lower_mark_eV": -9.1, "upper_mark_eV": -4.0}}, "shares_within_0.3_eV_of_the_valence_band_top_percent": {"V 3d": 90, "O 2p": 8, "Si 3p": 1, "the rest": 1}, "shares_within_0.3_eV_of_the_conduction_band_bottom_percent": {"V 3d": 6, "O 2p": 4, "Si 3p": 2, "the rest": 89}, "shares_of_the_highest_filled_state_percent": {"V 3d": 91, "O 2p": 7, "Si 3p": 1, "the rest": 1}, "shares_of_the_lowest_empty_state_percent": {"V 3d": 4, "O 2p": 2, "Si 3p": 1, "the rest": 94}}, "ground_state": {"method": "r²SCAN+U", "program": "our DFT code", "energy_above_hull_meV_per_atom": 19, "magnetic_order": "antiferromagnetic"}, "notes_on_the_results": {"notes": ["What a shell has below the lowest energy that is counted, as in the 2s bands of N, O and F, is left out, so its count can be short. That limit may run through a band here, so the marks and centres of Si 3p may depend on it.", "The rest of the states lies in shells that aren't named, such as most elements' outer s, or in no orbital, as between the atoms. At the conduction-band bottom it is so large that the named shells are a poor description. Most metals' empty p shells aren't projected on, so their neighbours' counts and shares take in part of that weight."]}, "run_times": {"this_property": ["Our DFT code, r²SCAN+U single point with density of states (20 atoms, 80 k-points, 972-point k-mesh for the density of states, spin-polarised): 3.4 min on 16 vCPUs (Intel Xeon)."]}}